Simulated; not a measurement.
{"step": "NH3* + F* → NH2* + HF*", "face": "CoSi₂(111)", "about": "Part of a network of reactions for the thermal atomic layer deposition of CoSi2 on itself. The slab was cut from the crystal at rev-vdW-DF2's lattice (a = 5.349 Å), and is 10.7 Å thick, with its lowest 50% of atoms held and Si outermost. In rev-vdW-DF2 it had the lowest surface energy of 18 endings of 9 low-index faces that aren't polar, each in its smallest cell, at chemical potentials midway between those of the film's equilibria with its two neighbouring solids. In rev-vdW-DF2's tests of this slab with Cl, CO and an adatom, a finer k-mesh than the energies' moved an energy of adsorption by up to 0.02 eV (1.6%), a wider cell (where the site was the same) by 0.01 eV (1.2%), and more held layers by 0.09 eV (7.5%), where the percentages are of those energies' mean size.", "method": "Plane-wave PAW DFT in our DFT code. rev-vdW-DF2 made the structures and vibrations, from starts that learned potentials proposed, and r²SCAN+rVV10, optB88-vdW and RPBE are single points on those structures. optB88-vdW is close kin to rev-vdW-DF2, so their agreement shows little, and RPBE has no dispersion, so it binds large fragments too weakly. A star marks what is adsorbed. Each fragment is alone in its cell on a clean face, where a film that grows is crowded and rough. Energies are electronic, with no zero-point energy unless they say so. The slab is Co36Si72, with its lowest 54 atoms held, in a cell of 1.12 nm² by 27.5 Å, with a dipole correction. Its k-mesh is 2×2 shifted for structures and 3×3 shifted for energies, which are extrapolated from a Gaussian smearing of 0.2 eV. Each energy had a search for lower electronic states. rev-vdW-DF2's also tested for a magnet, and the other methods have spin only where it found one. Wavenumbers are with the slab held still, so by the reduced mass the stretch of a bond to one of its atoms is too low, by up to about half where that atom is much the lighter. Reactants and products are each at their lowest found, and apart, from runs that aren't among those timed here. Atoms count as bonded within 1.22 times the sum of their covalent radii plus 0.1 Å, and hollows of different stacking aren't told apart.", "search": "The learned potential PET-MAD began 18 scans and 40 guesses with the bonds half made, and refined the lowest, which it also tried at 24 other places. Another learned potential climbed from 32 copies of the lowest tops. DFT tried 2 of the lowest paths, and a lower one may exist. Moves between sites and conformers are taken to be faster than the step. One calculator jumped between all these structures, which is the likely cause of any warning on its trajectory's energy.", "known_errors": ["Against 15 barriers of small molecules on Ru, Rh, Ir and NiAl, derived from measurements (three are those of functionals that match molecular beams, one of them RPBE), the mean absolute error was 0.41 eV (46% of the mean size) in rev-vdW-DF2, 0.50 (55%) in r²SCAN+rVV10, 0.35 (39%) in optB88-vdW and 0.16 (18%) in RPBE. On average rev-vdW-DF2 put the 7 from the gas 0.56 eV (77%) too low, the 5 splittings on the surface 0.29 eV (31%) too low and the 3 recombinations 0.28 eV (22%) too high. In rev-vdW-DF2, 29 differences between them of over 0.2 eV (0.87 on average) were 58% off, and 86% had the right sign. So rev-vdW-DF2 missed our pass mark (0.2 eV and 25%, with differences under 50% off and 85% right in sign). RPBE met it. Trends between faces are barely tested. No measured case had a halogen, a precursor or a large ligand, or was on Mo or a silicide.", "A random 162 steps were searched again on PET-MAD alone, about three times as hard and from another seed. In rev-vdW-DF2 its top was over 0.1 eV lower (about 14% of a typical barrier) in 24, and that much higher in 11. Only 10 of the lower ones were converged saddles that lead to the products, and those were at most 0.5 eV lower.", "As a test of the program alone, VASP made r²SCAN+rVV10 single points on the same structures for 1099 steps of smaller fragments without spin. Its barriers differed from our DFT code's by a mean 0.004 eV (0.6% of their mean size), and by at most 0.03."], "outcome": "The top is a saddle that was converged on DFT's forces, with a negative curvature along its mode. DFT relaxations from its two sides gave the structures before and after it. Those could stop at 0.05 eV/Å, so either may be a shelf and no true minimum.", "top_above_the_reactants_eV": {"r²SCAN+rVV10": 1.36, "RPBE": 1.2}, "reaction_energy_eV": {"rev-vdW-DF2": 0.87, "r²SCAN+rVV10": 0.99, "optB88-vdW": 0.9, "RPBE": 0.81, "range": "0.18 eV, 20% of their mean size (0.12 eV without RPBE)", "signs": "agree"}, "rates": {"about": "By transition-state theory, at kT/h over the highest in free energy of the top and the two sides, with no tunnelling, diffusion or count of equivalent paths. Where two fragments meet, a constant is per site, and is to be multiplied by both coverages. The adsorbate's atoms vibrate harmonically on a rigid slab, with imaginary modes and those under 50 cm⁻¹ raised to that, which understates the entropy of what is loosely bound.", "°C": [200, 300, 400], "forward": {"rev-vdW-DF2_zero_point_change_to_the_top_eV": -0.09, "rev-vdW-DF2_prefactor_over_the_top_at_300_°C_per_s": "5.1e+12", "log10_rate_constant_per_s": {"rev-vdW-DF2": [0.4, 2.6, 4.1], "r²SCAN+rVV10": [-0.9, 1.5, 3.2], "optB88-vdW": [0.4, 2.5, 4.1], "RPBE": [0.8, 2.9, 4.4], "range": [1.7, 1.4, 1.2], "range_without_RPBE": [1.3, 1.1, 0.9]}}, "backward": {"rev-vdW-DF2_zero_point_change_to_the_top_eV": -0.01, "rev-vdW-DF2_prefactor_over_the_top_at_300_°C_per_s": "2.4e+12", "log10_rate_constant_per_s": {"rev-vdW-DF2": [8.5, 9.2, 9.6], "r²SCAN+rVV10": [8.5, 9.1, 9.6], "optB88-vdW": [8.8, 9.5, 9.9], "RPBE": [8.3, 9.0, 9.5], "range": [0.5, 0.5, 0.4], "range_without_RPBE": [0.3, 0.4, 0.3]}}}, "in_rev-vdW-DF2": {"apart": {"NH3*": "N to 1 Si", "F*": "F to 1 Si", "HF*": "no bond to the slab", "NH2*": "N to 1 Co and 1 Si"}, "along_the_path": {"before": {"eV_against_the_top_on_the_structures_mesh": -1.41, "parting_N1–H2_Å": 1.03, "forming_H2–F5_Å": 2.11, "bonded": "N to 1 Si; F to 1 Si"}, "top": {"eV_against_the_top_on_the_structures_mesh": 0.0, "parting_N1–H2_Å": 1.8, "forming_H2–F5_Å": 0.96, "bonded": "N to 1 Si"}, "after": {"eV_against_the_top_on_the_structures_mesh": -0.43, "parting_N1–H2_Å": 4.26, "forming_H2–F5_Å": 0.95, "bonded": "N to 1 Co and 1 Si"}}, "at_the_top": {"bonds_to_the_slab_Å": {"N1–Si(s)": [1.79]}, "own_bonds_Å": {"N1–H3": 1.03, "N1–H4": 1.03, "H2–F5": 0.96}, "bader_charge_e": -0.74, "bader_charges_e": {"N1": -1.43, "H2": 0.67, "H3": 0.39, "H4": 0.39, "F5": -0.75}, "work_function_eV": {"clean": 5.15, "with_it": 5.05}, "largest_move_of_a_slab_atom_Å": 0.09, "wavenumbers_cm-1": "94i 22 66 135 190 373 471 604 717 834 883 1485 3276 3342 3443", "structure_Å": "N1 0.00 0.00 1.61; H2 1.49 0.86 2.15; H3 -0.59 0.63 2.16; H4 0.26 -0.82 2.16; F5 2.20 1.28 2.64; Si(s) -0.66 -0.38 -0.01"}}, "notes_on_the_results": {"doubts": ["The minimum just before the top, with the reactants side by side, lies 0.16 eV below them apart, so the barrier from there is that much higher."]}, "run_times": ["a search for a fragment's poses with the learned potential PET-MAD (112 atoms): 198 s on 16 vCPUs (AMD EPYC).", "a search for a step's saddles with the learned potential PET-MAD (113 atoms): 1,849 s on 16 vCPUs (AMD EPYC).", "rev-vdW-DF2 search for a saddle and its ends in our DFT code, with the learned potential PET-MAD choosing the steps, 2 runs (113 atoms): 404 to 1,218 s each on 16 vCPUs (AMD EPYC, Intel Xeon).", "rev-vdW-DF2 relaxation of a slab in our DFT code (108 atoms): 32 s on 16 vCPUs (AMD EPYC).", "rev-vdW-DF2 single point on a slab in our DFT code, with a search for lower electronic states, 3 runs (108 to 113 atoms): 19 to 761 s each on 16 vCPUs (AMD EPYC, Intel Xeon).", "r²SCAN+rVV10 single point on a slab in our DFT code, with a search for lower electronic states, 2 runs (108 to 113 atoms): 115 to 159 s each on 16 vCPUs (AMD EPYC).", "optB88-vdW single point on a slab in our DFT code, with a search for lower electronic states, 2 runs (108 to 113 atoms): 45 to 59 s each on 16 vCPUs (AMD EPYC).", "RPBE single point on a slab in our DFT code, with a search for lower electronic states, 2 runs (108 to 113 atoms): 34 to 50 s each on 16 vCPUs (AMD EPYC, Intel Xeon).", "searches for saddles and their ends with a learned potential, and not DFT (113 atoms): 7 s on one shared H100.", "rev-vdW-DF2 force constants of an adsorbate by finite differences in our DFT code (113 atoms): 732 s on 16 vCPUs (Intel Xeon)."]}